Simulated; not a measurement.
{"formula": "Ca2AuSn", "space_group": "Amm2", "property": "Bader charges", "method": {"name": "r²SCAN, with Bader's analysis of the density", "program": "our DFT code", "known_error": "In our tests on over 100 crystals, our DFT code's and VASP's mean charges of an element differed by 0.01 e in the median, and by about 0.3 e at most, in perchlorates, where our DFT code's match a calculation with all the electrons."}, "notes": ["A Bader charge is not an oxidation state: in a salt it's usually smaller, and in an alloy it also counts how the atoms share the space.", "Our own script averages the atoms' charges, and gives any maximum of the density on a bond between two like atoms of a non-metal or metalloid to those atoms.", "Electrons between the atoms, as in an electride, count as an atom's unless the density has a maximum there.", "The values leave out spin–orbit coupling."], "caution": "The crystal's structure or ground state is in some doubt; see the notes after the results.", "structure": {"cell": {"a": 4.806, "b": 3.844, "c": 11.728}, "sites": [["Ca", "2a", 0, 0, 0], ["Ca", "2b", 0.5, 0, 0.2935], ["Au", "2a", 0, 0, 0.727], ["Sn", "2b", 0.5, 0, 0.5721]], "relaxed_in": "r²SCAN", "starting_structure": "a calculated one from the Open Quantum Materials Database"}, "values": {"mean_charges_e": {"Ca": 1.38, "Au": -1.47, "Sn": -1.28}, "mean_basin_volumes_Å3": {"Ca": 15.2, "Au": 37.9, "Sn": 40.1}}, "ground_state": {"method": "r²SCAN", "program": "our DFT code", "energy_above_hull_meV_per_atom": 59, "magnetic_order": "none"}, "notes_on_the_results": {"notes": ["The remaining notes are on the crystal's structure and ground state.", "Another structure of this formula, one from Alexandria in space group P4/mmm, lies 23 meV per atom below the crystal."]}, "run_times": {"this_property": ["Our DFT code, r²SCAN single point with Bader charges (4 atoms, 1,920 k-points): 65 s on 4 vCPUs (Intel Xeon)."]}}